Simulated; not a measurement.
{"formula": "Zn2GeSiP4", "space_group": "I-4", "property": "Pockels effect", "method": {"name": "r²SCAN perturbation theory for χ⁽²⁾, the Raman tensors, the Born charges and the vibrations at Γ, in a clamped cell at 0 K and at low optical frequency", "program": "The DFT code, with our own scripts for combining those by Veithen, Gonze and Ghosez's formula", "known_error": "In our tests on three crystals whose gaps in r²SCAN are under 1.5 eV, CdSe's r was 0.9 times the measured one, GaAs's 1.4 times, and CuCl's had the wrong sign."}, "notes": ["r is in Voigt's notation, with x, y and z along a, b and c. Symmetry gives the entries that aren't listed, and all change sign in the inverted crystal.", "Each largest value is over all polarisations of the light and directions of the field. The field's sense, which isn't given, is the one that makes r positive, and its parts' signs follow that.", "A field E changes the refractive index n by −n³rE/2.", "The remaining notes are on the crystal's structure and ground state.", "The gap in r²SCAN is typically 20 to 30% too narrow, by our tests."], "values": {"largest_r_pm_per_V": 2.85, "largest_n3r_pm_per_V": 90.6, "largest_n3r_over_the_permittivity_along_the_field_pm_per_V": 7.72, "of_the_largest_r": {"light_polarised": "at θ = 55° from z and φ = −43° from x", "field": "at θ = 54° from z and φ = −42° from x", "electrons_part_pm_per_V": 3.1, "ions_part_pm_per_V": -0.25, "clamped_permittivity_along_the_field": 11.7, "vibrations_that_give_most": [{"frequency_cm-1": 372, "part_pm_per_V": -0.12, "kinetic_energy": "74% on P and 23% on Ge"}, {"frequency_cm-1": 161, "part_pm_per_V": -0.09, "kinetic_energy": "36% on Ge, 35% on Zn and 20% on P"}, {"frequency_cm-1": 327, "part_pm_per_V": 0.06, "kinetic_energy": "81% on P and 19% on Zn"}]}, "r_pm_per_V": {"r63": -2.47, "r41": -2.45, "r51": 0.24, "r13": 0.2}, "electrons_parts_pm_per_V": {"r63": -2.7, "r41": -2.65, "r51": 0.28, "r13": 0.29}, "ions_parts_pm_per_V": {"r63": 0.23, "r41": 0.2, "r51": -0.04, "r13": -0.08}, "refractive_indices_for_light_polarised": {"across c": 3.156, "along c": 3.188}}, "structure": {"cell": {"a": 5.412, "c": 10.595}, "sites": [["Zn", "2a", 0, 0, 0], ["Zn", "2c", 0, 0.5, 0.25], ["Ge", "2b", 0, 0, 0.5], ["Si", "2d", 0, 0.5, 0.75], ["P", "8g", 0.2395, 0.2562, 0.6277]], "relaxed_in": "r²SCAN", "starting_structure": "a calculated one from the Open Quantum Materials Database"}, "ground_state": {"method": "r²SCAN", "program": "dft", "energy_above_hull_meV_per_atom": 0, "magnetic_order": "none"}, "notes_on_the_results": {"notes": ["The electrons' response keeps r²SCAN's own gap, which is about 1.5 eV on its k-mesh, though a mesh can miss the band edges. The cell is clamped, as above its acoustic resonances, so the part that a piezoelectric strain adds is left out.", "The product n³r is largest for about the same light and field as r.", "The ratio of n³r to the clamped permittivity along the field is largest for about the same light and field as r."]}, "run_times": {"this_property": ["r²SCAN DFPT Raman tensors and χ⁽²⁾ with their ground state (8 atoms, 5×5×5 k-mesh, 640-point k-mesh for the field's response in a reduced basis): 32 min on 16 vCPUs (Intel Xeon).", "r²SCAN DFPT Γ-point phonons, permittivity and Born charges with their ground state (8 atoms, 5×5×5 k-mesh, 6×6×6 k-mesh for the field's response in a reduced basis): 2.5 min on 16 vCPUs (AMD EPYC).", "Together these used 9.2 vCPU-hours."]}}